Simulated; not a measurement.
{"formula": "Ca2CuZn", "space_group": "P4/mmm", "property": "electric field gradients and quadrupole couplings", "method": {"name": "r²SCAN", "program": "dft", "known_error": "In our tests on 74 crystals, 83 quadrupole couplings of various elements lay typically 10% from the measured ones, and within 25% four times in five, though small ones can be far off."}, "notes": ["The gradients are for atoms at rest. Vzz is the tensor's principal value of largest size. A coupling is the size of eQVzz/h, for the isotope's tabulated quadrupole moment Q (Stone, IAEA, INDC(NDS)-0833, 2021)."], "caution": "Some of these results are doubtful; see the notes after them.", "structure": {"cell": {"a": 5.084, "c": 3.59}, "sites": [["Ca", "2e", 0, 0.5, 0.5], ["Cu", "1a", 0, 0, 0], ["Zn", "1c", 0.5, 0.5, 0]], "relaxed_in": "r²SCAN", "starting_structure": "a calculated one from the Alexandria database"}, "values": {"sites": {"Ca": {"Vzz_1e21_V_per_m2": 0.13, "asymmetry": 0.32, "isotope": "43Ca", "quadrupole_coupling_size_MHz": 0.13, "highest_NQR_line_MHz": 0.028}, "Cu": {"Vzz_1e21_V_per_m2": 0.86, "asymmetry": 0.0, "Vzz_axis": "along c", "isotope": "63Cu", "quadrupole_coupling_size_MHz": 4.6, "highest_NQR_line_MHz": 2.3}, "Zn": {"Vzz_1e21_V_per_m2": -0.49, "asymmetry": 0.0, "isotope": "67Zn", "quadrupole_coupling_size_MHz": 1.43, "highest_NQR_line_MHz": 0.43}}}, "ground_state": {"method": "r²SCAN", "program": "dft", "energy_above_hull_meV_per_atom": 88, "magnetic_order": "none"}, "notes_on_the_results": {"notes": ["By Löwdin's projections, Cu's d orbitals hold 9.79 electrons, and dxy + dx²−y² − (dxz + dyz)/2 − dz² is 0.00, with z along the axis of Vzz. These counts move charge from anions to cations, so they compare only between sites with like neighbours, and to about 0.03 electron. A positive imbalance makes Vzz more positive, but uneven p orbitals, which aren't counted, often outweigh it.", "At Ca and Zn, a coarser mesh of k-points may change the gradient by up to a quarter, or by 0.04 × 10²¹ V/m² where it is small.", "The remaining notes are on the crystal's structure and ground state.", "The crystal's relaxation began in space group Cmmm with 4 atoms in the primitive cell, and ended within 0.03 Å of the higher symmetry of space group P4/mmm.", "Another structure of this formula, one from OQMD in space group Amm2, lies 83 meV per atom below the crystal."]}, "run_times": {"this_property": ["r²SCAN single point with electric field gradients (4 atoms, 10,752 k-points): 16 s on 16 vCPUs (Intel Xeon).", "r²SCAN single point with electric field gradients (4 atoms, 4,096 k-points): 15 s on 4 vCPUs (AMD EPYC).", "r²SCAN single point (4 atoms, 2,304 k-points): 12 s on 4 vCPUs (AMD EPYC).", "Together these used 6.1 vCPU-minutes."]}}